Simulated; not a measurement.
{"formula": "Sr2PdCu3As4", "space_group": "P-4m2", "property": "Bader charges", "method": {"name": "r²SCAN, with Bader's analysis of the density", "program": "our DFT code", "known_error": "In our tests on over 100 crystals, our DFT code's and VASP's mean charges of an element differed by 0.01 e in the median, and by about 0.3 e at most, in perchlorates, where our DFT code's match a calculation with all the electrons."}, "notes": ["Sites are numbered by element in the order of the structure's list, and are given only where an element's atoms differ by 0.05 e or more.", "A Bader charge is not an oxidation state: in a salt it's usually smaller, and in an alloy it also counts how the atoms share the space.", "Our own script averages the atoms' charges, and gives any maximum of the density on a bond between two like atoms of a non-metal or metalloid to those atoms.", "Electrons between the atoms, as in an electride, count as an atom's unless the density has a maximum there."], "values": {"mean_charges_e": {"Sr": 1.42, "Pd": -0.37, "Cu": 0.07, "As": -0.67}, "charges_of_unlike_sites_e": {"Cu1": 0.15, "Cu2": 0.03, "As1": -0.59, "As2": -0.57, "As3": -0.75}, "mean_basin_volumes_Å3": {"Sr": 17.9, "Pd": 19.7, "Cu": 14.4, "As": 22.6}}, "structure": {"cell": {"a": 4.361, "c": 9.958}, "sites": [["Sr", "2g", 0, 0.5, 0.25], ["Pd", "1a", 0, 0, 0], ["Cu", "1b", 0.5, 0.5, 0], ["Cu", "2g", 0, 0.5, 0.621], ["As", "1c", 0.5, 0.5, 0.5], ["As", "1d", 0, 0, 0.5], ["As", "2g", 0, 0.5, 0.8666]], "relaxed_in": "r²SCAN", "starting_structure": "a calculated one from the Alexandria database"}, "ground_state": {"method": "r²SCAN", "program": "our DFT code", "energy_above_hull_meV_per_atom": 26, "magnetic_order": "none"}, "run_times": {"this_property": ["Our DFT code, r²SCAN single point with Bader charges (10 atoms, 486 k-points): 51 s on 4 vCPUs (AMD EPYC)."]}}